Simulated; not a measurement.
{"material": "amorphous Si₃₉Al₃₆B₂₅ oxide", "nominal_atomic_percent": {"Al": 13.36, "B": 9.28, "O": 62.89, "Si": 14.47}, "how_its_cells_were_made": "The learned potential PET-MAD-S 1.6 cooled 6 melts of about 98 atoms (starting temperature 4200 to 4500 K) at 110 to 120 K/ps, with its pressure corrected to DFT's, to 45% of their starting temperature, and then to 300 K in a few ps. VASP, in r²SCAN+rVV10 without spin, then relaxed each glass's atoms and volume at 0 K. Springs kept the hot anions from pairing. So fast a quench leaves more disorder than a real glass has, and the composition may really crystallise or unmix.", "caution": "Some of these results are doubtful; see the notes after them.", "cell": "Number 1 of 6. One cell's values scatter about the glass's.", "atoms_in_the_cell": {"Al": 13, "B": 9, "O": 61, "Si": 14}, "structure": {"method": "A learned potential's quench, last relaxed in r²SCAN+rVV10 by our DFT code.", "cubic_cell_side_angstrom": 10.694, "positions_angstrom": {"Al": [[1.21, 5.95, 5.6], [8.47, 9.75, 5.93], [4.33, 7.75, 8.87], [2.06, 4.33, 8.26], [1.57, 9.13, 4.25], [5.03, 6.92, 1.32], [6.47, 10.1, 8.38], [7.82, 8.0, 2.45], [3.99, 9.97, 6.29], [9.69, 4.0, 5.14], [4.15, 9.61, 2.93], [1.55, 9.3, 1.07], [5.94, 6.09, 6.4]], "B": [[5.51, 7.58, 4.06], [7.65, 10.03, 0.32], [4.93, 2.12, 0.39], [3.5, 7.65, 5.96], [4.49, 5.26, 8.66], [9.98, 2.25, 3.09], [10.65, 0.91, 1.14], [0.27, 2.59, 9.9], [0.44, 3.94, 2.11]], "O": [[1.2, 4.35, 4.82], [0.96, 7.69, 1.27], [7.21, 4.96, 10.44], [9.77, 2.39, 9.24], [2.74, 9.67, 10.54], [9.36, 4.99, 8.81], [5.73, 10.58, 6.78], [0.61, 10.46, 4.74], [0.61, 5.09, 1.43], [10.13, 2.19, 4.48], [9.58, 3.45, 6.76], [4.35, 7.41, 10.54], [4.25, 2.65, 1.44], [3.05, 8.83, 5.19], [3.56, 4.3, 3.51], [2.69, 2.15, 4.75], [0.9, 1.7, 6.58], [4.85, 5.25, 1.51], [4.43, 1.09, 10.32], [6.21, 2.02, 5.24], [7.4, 10.53, 9.88], [0.2, 10.34, 0.84], [6.2, 2.57, 0.05], [7.53, 6.59, 6.81], [6.81, 7.67, 3.84], [6.87, 7.1, 1.2], [5.1, 4.12, 9.04], [7.73, 9.13, 7.53], [9.34, 0.44, 6.41], [2.82, 6.5, 5.96], [7.92, 9.51, 1.45], [4.79, 10.46, 4.44], [7.55, 7.4, 9.38], [9.32, 7.42, 3.02], [4.9, 9.97, 1.38], [3.87, 8.38, 7.24], [6.0, 3.52, 3.17], [0.4, 1.98, 0.42], [0.71, 6.33, 9.79], [0.88, 5.48, 7.38], [5.77, 4.58, 5.66], [8.08, 3.89, 4.57], [1.21, 3.44, 9.44], [5.05, 9.49, 9.26], [9.96, 1.13, 2.35], [2.38, 9.55, 2.71], [7.48, 3.22, 8.46], [2.88, 3.32, 7.13], [9.9, 3.54, 2.58], [3.2, 5.53, 8.83], [10.0, 5.8, 5.19], [1.49, 3.15, 2.55], [9.28, 6.57, 0.52], [9.79, 7.42, 8.0], [5.03, 7.33, 5.35], [4.64, 7.82, 2.96], [7.39, 10.32, 4.72], [3.21, 0.65, 6.86], [0.83, 7.53, 4.51], [5.22, 6.32, 8.07], [9.26, 8.33, 5.5]], "Si": [[2.26, 3.48, 3.94], [0.22, 6.45, 0.65], [9.08, 3.47, 8.25], [6.54, 3.54, 4.7], [4.67, 3.95, 2.38], [10.6, 0.95, 5.58], [6.11, 0.44, 5.19], [6.53, 3.72, 9.67], [10.53, 6.06, 8.48], [2.48, 1.97, 6.38], [4.24, 10.2, 10.61], [8.18, 7.56, 7.87], [9.87, 7.28, 4.5], [7.78, 6.43, 10.67]]}}, "density": {"method": "The volume that VASP's r²SCAN+rVV10 gave after the learned potential's quench.", "known_error": "It was 4% from the measured density (root mean square) in 45 oxide glasses and dense films.", "g_per_cm3": 2.47}, "thermal_conductivity": {"method": "Calculated by the harmonic theory of Allen and Feldman, in r²SCAN+rVV10 without spin, by our plane-wave PAW DFT code. That relaxed the cell's atoms again at its volume, to 0.003 eV/Å, and found its force constants by perturbation theory, at 500 eV and Γ. They were interpolated to 4×4×4 wavevectors, with the long-ranged forces of the Born charges. A mode's diffusivity sums its couplings to the others by the heat flux, and we gave that sum's delta function a Gaussian's standard deviation of 1.6 meV, which is four spacings of the lower half of the modes. The modes have Bose–Einstein statistics, and the structure is frozen at every temperature. Anharmonicity, the long free paths of sound waves, any electrons' heat and a film's interfaces are left out.", "known_error": "It usually reads low, and it failed its check on films. For about 55 bulk oxide glasses at room temperature, it gave a median 0.8 of the measured value, and 0.65 to 1.1 for eight in ten. About a quarter of those were measured as diffusivities, which we multiplied by our own heat capacities. For 19 oxide and nitride films the median was 0.8 too, but that range was 0.5 to 1.6, and it predicted the changes between one laboratory's films no better than assuming none. In–Zn and In–Ga–Zn oxides read 0.45 to 0.75, and no oxide of Hf or Zr could be checked. Other temperatures are nearly unchecked, and the cold values can be much lower still, as Si₃N₄'s was at 100 K.", "at_300_k_w_per_m_k": 0.944, "along_x_y_and_z_at_300_k_w_per_m_k": [0.897, 0.938, 0.997], "by_temperature_w_per_m_k": {"100 K": 0.456, "150 K": 0.644, "200 K": 0.777, "250 K": 0.873, "300 K": 0.944, "400 K": 1.04, "500 K": 1.1, "600 K": 1.14}}, "dielectric_response": {"method": "Perturbation theory in r²SCAN+rVV10 by our DFT code, on a shifted 2×2×2 mesh, with the ions' part from the harmonic modes at Γ. One soft mode can dominate that part in a cell.", "known_error": "These weren't themselves checked against measurements. In 356 oxide cells both constants were a median 2% above those of a method in VASP, whose static constant erred by about 25% against measured oxides. That one was 1.6 to 1.8 times too high for five of nine films with much La or Zr, and only 0.4 to 0.6 of the four highest measured constants, those of Nb₂O₅, SrTa₂O₆, LaLuO₃ and a bismuth borate.", "electronic_dielectric_constant": 2.38, "static_dielectric_constant": 5.5, "mean_born_charges_e": {"Al": 2.79, "B": 2.18, "O": -1.65, "Si": 3.2}}, "notes_on_the_results": {"caution": ["In this cell, as last relaxed in r²SCAN+rVV10 by our DFT code, boron has only two neighbours within 2 Å at 1 of 9 sites. The learned potential's fast quench often leaves such atoms, which a real glass needn't have. In r²SCAN+rVV10, cells with them typically have a harmonic mode at 1,800 to 2,100 cm⁻¹, which cells without them lack."]}, "run_times": ["r²SCAN+rVV10 relaxation, perturbation theory with a field and Allen–Feldman sums in our DFT code (97 atoms): 709 s on 16 vCPUs (AMD EPYC)."]}